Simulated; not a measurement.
{"material": "Bi(0001) on ZrO₂(001) (baddeleyite structure)", "family": "metal films on oxides and halides", "design": {"metal": "Bi(0001)", "substrate": "ZrO2(001)"}, "interface": "Bi(0001) on ZrO₂(001) (baddeleyite structure)", "metal_structure": "α-arsenic", "model": "A clean film on a clean face, at 0 K. It is strained to a common cell with at least six of its atoms to a layer, and never to a smaller one or a multiple of that, even where the two lattices match, so it usually meets the face at many different sites. The work of adhesion is the work to part them, or twice the metal's surface energy if that is less. The contact angle follows from it by the Young–Dupré equation.", "method": "r²SCAN+rVV10 with PAW at 450 eV, in the DFT code. The learned potential PET-MAD searched for the face's reconstruction and the film's placing, and DFT relaxed the lowest that it found, with the ceramic's lower half held and the film's outer layers rigid. There is no dipole correction. Each material's crystal and surface energy, and an insulator's band edges, were calculated once beforehand, and aren't among this design's timed runs.", "check_against_measurements": {"summary": "The work of adhesion was compared with published wetting, mostly read at second hand (Harding 1970, Ogino 1973, Li 1992, Gladkikh 2015, and others). Nearly all is of liquid drops, whose works were divided by 0.78, the median ratio of the liquids' measured tensions to the calculated surface energies. On 46 pairs, changes were 0.73 J/m² off, against 0.84 for predicting none, but changes of substrate alone were no better than predicting none, and Fe, Co and Ni on silica came out about 1 J/m² too low. So the least change is supported only for a change of metal. A single contact angle, fitted to all pairs, does better, at 0.60. Pairs that reacted in the laboratory were left out, though some are allowed here, such as Ti on MgO. The angle was not scored, and the height and the barrier are unchecked. Three pairs that were found later, on Y₂O₃ and BaTiO₃, were missed by 0.4 to 0.6 J/m², and leave those figures nearly as they are. Only 16 of the listed crystals were compared, so the rest are unchecked, as are films of Sb, Bi and compounds.", "properties": {"work of adhesion": {"bar": "missed, with an error in a change of 0.73 J/m² where at most 0.45 was allowed, and 73% of signs right where 80% were needed", "least_change_taken_as_resolved": "0.8 J/m²"}}, "failed": {"a work of adhesion's change between two substrates": "an error in a change of 0.68 J/m², against a bar of 0.45 and 0.60 for predicting no change"}}, "warnings": ["To fit the cell, the film is strained by over 7% in one direction, far more than a thick film would hold. The work to part is that strained film's, while the metal's surface energy, which sets the contact angle and caps the work of adhesion, is the unstrained one.", "There is no spin–orbit coupling, which weakens the bonds of metallic bismuth, and lowers the conduction edge of a compound of lead or bismuth."], "work_of_adhesion_J_per_m2": 0.43, "work_to_part_J_per_m2": 0.43, "work_to_part_before_sides_relax_J_per_m2": 0.45, "work_to_part_by_PET_MAD_J_per_m2": 0.24, "given_back_as_sides_relax_J_per_m2": {"film": 0.01, "ceramic": 0.01}, "contact_angle_degrees": 67, "metal_surface_energy_J_per_m2": 0.31, "ceramic_surface_energy_mean_of_both_faces_J_per_m2": 1.85, "first_layer_above_highest_ceramic_atom_angstrom": 2.28, "first_layer_to_nearest_ceramic_atom": {"Bi–O": {"least_angstrom": 3.09, "mean_angstrom": 3.18, "film_atoms": 6, "film_atoms_near_the_least": 6, "near_means_within_angstrom": 0.35}, "Bi–Zr": {"least_angstrom": 3.28, "mean_angstrom": 3.48, "film_atoms": 6, "film_atoms_near_the_least": 5, "near_means_within_angstrom": 0.35}}, "in_the_top_angstrom_of_a_cell_of_the_bare_face": "2 O and 1 Zr", "area_angstrom2": 107.4, "film_principal_strains": [0.0813, -0.0648], "angle_as_laid_between_film_shortest_in_plane_bond_and_face_shortest_repeat_degrees": 11.5, "k_mesh": [4, 2, 1], "electron_barrier_with_HSE06_edges_eV": 1.67, "ceramic_HSE06_gap_on_its_mesh_eV": 5.23, "barrier_range_over_the_middle_atoms_eV": 0.55, "barrier_definition": "The bulk's HSE06 conduction edge, lined up on the electrostatic potential at the slab's middle atoms, less the slab's r²SCAN+rVV10 Fermi level. The range is the span of those atoms' line-ups. That span is between single sites of a thin, relaxed slab, and isn't the mean's error. In 173 test designs the innermost atoms alone moved the mean by at most about 0.25 eV.", "bulk_HSE06_and_r2SCAN_edges_seconds_on_16_CPUs": 103, "crystals": ["ZrO₂ is indexed in P21/c, with a = 5.131 Å, b = 5.232 Å, c = 5.290 Å, β = 99.2°, as DFT relaxed it.", "Bi is indexed in R-3m, with a = 4.521 Å, c = 12.034 Å, as DFT relaxed it. It started from the Crystallography Open Database's entry 9009658, which PET-MAD relaxed first."], "structure_relaxed_by_PET_MAD": {"cell_angstrom": [[5.131, 5.232, 0.0], [-10.261, 10.465, 0.0], [0.0, 0.0, 33.308]], "elements": ["O", "O", "O", "O", "O", "O", "O", "O", "Zr", "Zr", "Zr", "Zr", "Zr", "Zr", "Zr", "Zr", "O", "O", "O", "O", "O", "O", "O", "O", "O", "O", "O", "O", "O", "O", "O", "O", "Zr", "Zr", "Zr", "Zr", "Zr", "Zr", "Zr", "Zr", "O", "O", "O", "O", "O", "O", "O", "O", "O", "O", "O", "O", "O", "O", "O", "O", "Zr", "Zr", "Zr", "Zr", "Zr", "Zr", "Zr", "Zr", "O", "O", "O", "O", "O", "O", "O", "O", "O", "O", "O", "O", "O", "O", "O", "O", "Zr", "Zr", "Zr", "Zr", "Zr", "Zr", "Zr", "Zr", "O", "O", "O", "O", "O", "O", "O", "O", "Bi", "Bi", "Bi", "Bi", "Bi", "Bi", "Bi", "Bi", "Bi", "Bi", "Bi", "Bi", "Bi", "Bi", "Bi", "Bi", "Bi", "Bi", "Bi", "Bi", "Bi", "Bi", "Bi", "Bi", "Bi", "Bi", "Bi", "Bi", "Bi", "Bi", "Bi", "Bi", "Bi", "Bi", "Bi", "Bi"], "positions_angstrom": [[-3.629, 6.755, 5.5], [-3.629, 11.987, 5.5], [-8.759, 11.987, 5.5], [1.502, 6.755, 5.5], [-1.3, 9.428, 5.853], [-6.431, 9.428, 5.853], [3.831, 4.196, 5.853], [-1.3, 4.196, 5.853], [-4.851, 5.473, 6.418], [-4.851, 10.706, 6.418], [-9.981, 10.706, 6.418], [0.28, 5.473, 6.418], [-2.474, 8.018, 6.655], [-7.605, 8.018, 6.655], [2.656, 2.786, 6.655], [-2.474, 2.786, 6.655], [-0.965, 6.784, 7.164], [-6.096, 6.784, 7.164], [-6.096, 12.016, 7.164], [-0.965, 1.551, 7.164], [-4.058, 9.145, 7.59], [-4.058, 14.378, 7.59], [1.073, 3.913, 7.59], [1.073, 9.145, 7.59], [-3.7, 6.456, 8.071], [-3.7, 11.688, 8.071], [-8.831, 11.688, 8.071], [1.43, 6.456, 8.071], [-1.718, 8.782, 8.598], [-6.849, 8.782, 8.598], [3.413, 3.55, 8.598], [-1.718, 3.55, 8.598], [-0.045, 7.626, 9.004], [-5.176, 7.626, 9.004], [-5.176, 12.858, 9.004], [-0.045, 2.394, 9.004], [-2.917, 10.229, 9.369], [-8.047, 10.229, 9.369], [2.214, 4.996, 9.369], [-2.917, 4.996, 9.369], [-1.259, 6.177, 9.763], [-1.259, 11.41, 9.763], [-6.39, 11.41, 9.763], [3.872, 6.177, 9.763], [-4.507, 9.114, 10.402], [-4.507, 14.346, 10.402], [0.624, 3.881, 10.402], [0.624, 9.114, 10.402], [-4.05, 6.564, 10.738], [-4.053, 11.796, 10.743], [1.076, 1.329, 10.747], [1.079, 6.564, 10.745], [-2.132, 9.504, 11.253], [-7.264, 9.506, 11.253], [2.996, 4.275, 11.251], [-2.134, 4.274, 11.256], [-0.492, 5.462, 11.677], [-0.489, 10.693, 11.673], [-5.619, 10.691, 11.677], [4.639, 5.46, 11.681], [-3.356, 8.084, 12.036], [-3.355, 13.316, 12.032], [1.776, 2.85, 12.033], [1.777, 8.084, 12.039], [-1.694, 6.896, 12.482], [-1.698, 12.127, 12.466], [-6.827, 12.127, 12.472], [3.44, 6.898, 12.491], [-4.832, 9.23, 12.976], [-4.829, 14.466, 12.975], [0.292, 3.991, 12.979], [0.293, 9.222, 12.98], [-4.49, 6.531, 13.49], [-4.489, 11.766, 13.522], [0.646, 1.31, 13.537], [0.645, 6.538, 13.51], [-2.435, 8.93, 13.894], [-7.567, 8.925, 13.887], [2.702, 3.705, 13.864], [-2.433, 3.706, 13.892], [-0.942, 7.665, 14.389], [-6.077, 7.647, 14.382], [-6.072, 12.896, 14.383], [-0.931, 2.453, 14.392], [-3.696, 10.223, 14.669], [-8.806, 10.222, 14.663], [1.47, 5.008, 14.64], [-3.694, 5.008, 14.65], [-2.127, 6.283, 15.256], [-2.106, 11.497, 15.249], [-7.242, 11.526, 15.258], [3.02, 6.296, 15.265], [0.212, 8.936, 15.578], [-4.936, 8.889, 15.561], [-4.96, 14.177, 15.564], [0.224, 3.743, 15.582], [3.651, 8.004, 18.035], [7.952, 8.907, 17.978], [0.316, 11.493, 17.931], [4.575, 12.315, 18.018], [-3.134, 15.017, 18.031], [1.136, 15.908, 18.02], [2.74, 10.542, 19.589], [7.04, 11.378, 19.625], [-0.614, 14.018, 19.527], [3.665, 14.911, 19.502], [6.177, 7.097, 19.561], [0.176, 18.449, 19.562], [5.106, 9.281, 22.184], [4.251, 4.921, 22.184], [1.686, 12.769, 22.184], [0.83, 8.409, 22.184], [-1.735, 16.258, 22.184], [-2.59, 11.897, 22.184], [3.396, 7.537, 23.797], [7.671, 8.409, 23.797], [-0.025, 11.025, 23.797], [4.251, 11.897, 23.797], [-3.445, 14.513, 23.797], [0.83, 15.385, 23.797], [2.541, 10.153, 26.196], [6.816, 11.025, 26.196], [-0.88, 13.641, 26.196], [3.396, 14.513, 26.196], [5.961, 6.665, 26.196], [-0.025, 18.002, 26.196], [5.106, 9.281, 27.808], [4.251, 4.921, 27.808], [1.686, 12.769, 27.808], [0.83, 8.409, 27.808], [-1.735, 16.258, 27.808], [-2.59, 11.897, 27.808]]}, "structure_relaxed_by_DFT": {"cell_angstrom": [[5.131, 5.232, 0.0], [-10.261, 10.465, 0.0], [0.0, 0.0, 33.308]], "elements": ["O", "O", "O", "O", "O", "O", "O", "O", "Zr", "Zr", "Zr", "Zr", "Zr", "Zr", "Zr", "Zr", "O", "O", "O", "O", "O", "O", "O", "O", "O", "O", "O", "O", "O", "O", "O", "O", "Zr", "Zr", "Zr", "Zr", "Zr", "Zr", "Zr", "Zr", "O", "O", "O", "O", "O", "O", "O", "O", "O", "O", "O", "O", "O", "O", "O", "O", "Zr", "Zr", "Zr", "Zr", "Zr", "Zr", "Zr", "Zr", "O", "O", "O", "O", "O", "O", "O", "O", "O", "O", "O", "O", "O", "O", "O", "O", "Zr", "Zr", "Zr", "Zr", "Zr", "Zr", "Zr", "Zr", "O", "O", "O", "O", "O", "O", "O", "O", "Bi", "Bi", "Bi", "Bi", "Bi", "Bi", "Bi", "Bi", "Bi", "Bi", "Bi", "Bi", "Bi", "Bi", "Bi", "Bi", "Bi", "Bi", "Bi", "Bi", "Bi", "Bi", "Bi", "Bi", "Bi", "Bi", "Bi", "Bi", "Bi", "Bi", "Bi", "Bi", "Bi", "Bi", "Bi", "Bi"], "positions_angstrom": [[-3.629, 6.755, 5.5], [-3.629, 11.987, 5.5], [-8.759, 11.987, 5.5], [1.502, 6.755, 5.5], [-1.3, 9.428, 5.853], [-6.431, 9.428, 5.853], [3.831, 4.196, 5.853], [-1.3, 4.196, 5.853], [-4.851, 5.473, 6.418], [-4.851, 10.706, 6.418], [-9.981, 10.706, 6.418], [0.28, 5.473, 6.418], [-2.474, 8.018, 6.655], [-7.605, 8.018, 6.655], [2.656, 2.786, 6.655], [-2.474, 2.786, 6.655], [-0.965, 6.784, 7.164], [-6.096, 6.784, 7.164], [-6.096, 12.016, 7.164], [-0.965, 1.551, 7.164], [-4.058, 9.145, 7.59], [-4.058, 14.378, 7.59], [1.073, 3.913, 7.59], [1.073, 9.145, 7.59], [-3.7, 6.456, 8.071], [-3.7, 11.688, 8.071], [-8.831, 11.688, 8.071], [1.43, 6.456, 8.071], [-1.718, 8.782, 8.598], [-6.849, 8.782, 8.598], [3.413, 3.55, 8.598], [-1.718, 3.55, 8.598], [-0.045, 7.626, 9.004], [-5.176, 7.626, 9.004], [-5.176, 12.858, 9.004], [-0.045, 2.394, 9.004], [-2.917, 10.229, 9.369], [-8.047, 10.229, 9.369], [2.214, 4.996, 9.369], [-2.917, 4.996, 9.369], [-1.259, 6.177, 9.763], [-1.259, 11.41, 9.763], [-6.39, 11.41, 9.763], [3.872, 6.177, 9.763], [-4.507, 9.114, 10.402], [-4.507, 14.346, 10.402], [0.624, 3.881, 10.402], [0.624, 9.114, 10.402], [-4.05, 6.568, 10.715], [-4.054, 11.798, 10.721], [1.075, 1.331, 10.723], [1.079, 6.566, 10.723], [-2.136, 9.509, 11.246], [-7.266, 9.509, 11.246], [2.996, 4.279, 11.24], [-2.136, 4.279, 11.247], [-0.493, 5.467, 11.677], [-0.492, 10.699, 11.673], [-5.623, 10.696, 11.678], [4.637, 5.465, 11.68], [-3.362, 8.086, 12.04], [-3.361, 13.316, 12.037], [1.77, 2.851, 12.034], [1.772, 8.085, 12.042], [-1.688, 6.914, 12.442], [-1.7, 12.139, 12.432], [-6.828, 12.141, 12.435], [3.444, 6.917, 12.448], [-4.846, 9.239, 12.965], [-4.837, 14.477, 12.964], [0.284, 4.006, 12.97], [0.281, 9.233, 12.969], [-4.488, 6.543, 13.447], [-4.487, 11.78, 13.486], [0.656, 1.327, 13.497], [0.656, 6.554, 13.478], [-2.45, 8.921, 13.886], [-7.583, 8.918, 13.883], [2.69, 3.705, 13.843], [-2.446, 3.7, 13.879], [-0.932, 7.68, 14.373], [-6.072, 7.652, 14.373], [-6.073, 12.911, 14.371], [-0.921, 2.475, 14.372], [-3.704, 10.229, 14.659], [-8.811, 10.229, 14.657], [1.475, 5.018, 14.638], [-3.703, 5.021, 14.641], [-2.123, 6.27, 15.181], [-2.1, 11.48, 15.192], [-7.228, 11.513, 15.203], [3.057, 6.269, 15.19], [0.215, 8.927, 15.548], [-4.926, 8.859, 15.53], [-4.98, 14.179, 15.534], [0.233, 3.737, 15.555], [3.583, 7.957, 17.863], [7.943, 8.871, 17.781], [0.293, 11.47, 17.723], [4.583, 12.212, 17.831], [-3.132, 14.961, 17.904], [1.09, 15.92, 17.887], [2.695, 10.497, 19.422], [7.021, 11.309, 19.485], [-0.619, 13.967, 19.396], [3.654, 14.856, 19.3], [6.142, 7.077, 19.388], [0.125, 18.431, 19.448], [5.172, 9.354, 21.899], [4.317, 4.994, 21.899], [1.751, 12.842, 21.899], [0.896, 8.482, 21.899], [-1.669, 16.33, 21.899], [-2.524, 11.97, 21.899], [3.462, 7.61, 23.511], [7.737, 8.482, 23.511], [0.041, 11.098, 23.511], [4.317, 11.97, 23.511], [-3.379, 14.586, 23.511], [0.896, 15.458, 23.511], [2.606, 10.226, 25.91], [6.882, 11.098, 25.91], [-0.814, 13.714, 25.91], [3.462, 14.586, 25.91], [6.027, 6.738, 25.91], [0.041, 18.075, 25.91], [5.172, 9.354, 27.523], [4.317, 4.994, 27.523], [1.751, 12.842, 27.523], [0.896, 8.482, 27.523], [-1.669, 16.33, 27.523], [-2.524, 11.97, 27.523]]}, "run_times": ["search of a film's placings with PET-MAD (132 atoms): 114 s on 16 vCPUs (AMD EPYC).", "r²SCAN+rVV10 relaxation of a slab, 5 runs (36 to 132 atoms): 33 to 368 s each on 16 vCPUs (AMD EPYC, Intel Xeon).", "r²SCAN+rVV10 levels of a slab (132 atoms): 138 s on 16 vCPUs (AMD EPYC)."]}